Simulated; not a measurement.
{"formula": "RbCrCl3", "space_group": "P-1", "property": "refractive index and optical absorption", "method": {"name": "r²SCAN+U+rVV10 by independent particles, moved to HSE06's gap, without excitons, local fields, phonons or spin–orbit coupling", "program": "dft", "known_error": "We have no test on magnets, and in our tests on 54 other crystals with direct gaps over 1.2 eV, it missed the refractive index measured below the gap by 3% on average."}, "notes": ["The onsets share the error of HSE06's gap. In our tests on 44 magnetic insulators of 3d metals, HSE06 missed the measured gap, mostly an edge of absorption, by 0.7 eV on average, and was usually too wide.", "The remaining notes are on the crystal's structure and ground state.", "In our tests on five chlorides and bromides, the gap in r²SCAN with a U was up to 1.5 eV too narrow.", "r²SCAN+U+rVV10 can choose the wrong magnetic order, or give one to a crystal that really has none.", "With a U, an order of the d orbitals can distort a crystal far more than it really does."], "caution": "Some of these results are doubtful; see the notes after them.", "values": {"refractive_index_at_long_wavelengths": 1.71, "electronic_permittivity": 2.94, "refractive_index_at_589_nm": 1.74, "refractive_index_at_589_nm_by_polarisation": {"at 52° from c": 1.72, "at 22° from b": 1.72, "at 23° from a": 1.77}, "birefringence_at_long_wavelengths": 0.044, "birefringence_at_589_nm": 0.048, "abbe_number": 41, "onset_of_direct_absorption_at_1_per_μm_eV": 3.38, "onset_above_band_gap_eV": 0.06, "onset_of_direct_absorption_at_10_per_μm_eV": 5.96, "direct_absorption_at_589_nm_per_μm": 0, "efficiency_of_an_ideal_solar_cell_0.5_μm_thick_by_direct_absorption_percent": 0.8}, "structure": {"cell": {"a": 6.209, "b": 6.907, "c": 6.92, "alpha": 61.02, "beta": 89.94, "gamma": 87.79}, "sites": [["Rb", "2i", 0.246, 0.6665, 0.6636], ["Cr", "1a", 0, 0, 0], ["Cr", "1d", 0.5, 0, 0], ["Cl", "2i", 0.1975, 0.165, 0.6652], ["Cl", "2i", 0.2419, 0.1585, 0.1563], ["Cl", "2i", 0.3103, 0.6648, 0.1636]], "relaxed_in": "r²SCAN+U+rVV10 (U = 1 eV on Cr)", "starting_structure": "a calculated one from the Materials Project"}, "ground_state": {"method": "r²SCAN+U+rVV10", "program": "dft", "energy_above_hull_meV_per_atom": 0, "magnetic_order": "antiferromagnetic"}, "notes_on_the_results": {"notes": ["Every transition is moved up by 1.68 eV, which makes the least direct gap 3.34 eV, as in HSE06. The band gap in HSE06 is 3.32 eV, and without phonons nothing is absorbed between the two.", "The transition across r²SCAN+U+rVV10's least direct gap is weak: its Kane energy 2|p|²/m is 0.01 eV, as a mean over polarisations. No transition at that point up to 3.0 eV higher has a mean Kane energy of 1 eV.", "Some polarisation reaches 1 per μm at 3.35 eV, but from 3.57 to 4.46 eV none does, and only at 4.55 eV do they all. The first polarisation lies at 59° from c and the last at 59° from c, 16° apart. In between, the strongest absorption falls back to 0.00 per μm, at 3.74 eV.", "Up to 10 eV, the mean ε₂, smoothed, has peaks of 1.4 at 7.3 eV and 2.7 at 8.3 eV.", "The shift exceeds the gap that it corrects, so the strength of the absorption near the edge is uncertain. Where that absorption is strong, the index is uncertain too, even at long wavelengths. In a magnet one shift for all transitions is crude, and those within an ion's own shell, which colour many such crystals, are missing.", "A weaker band lies below the main absorption, and the onset at 1 per μm may be either's.", "The remaining notes are on the crystal's structure and ground state.", "The crystal's relaxation began in space group C2/m with 10 atoms in the primitive cell, and didn't keep that symmetry."]}, "run_times": {"this_property": ["HSE06 single point with band energies (20 atoms, 18 k-points, bands at 9 k-points, spin-polarised): 54 s on 32 vCPUs (AMD EPYC).", "r²SCAN+U+rVV10 single point with independent-particle optics, 2 runs (20 atoms, 72 k-points, spin-polarised): 47 s (1 k-point for the optics, 56 empty bands) and 32 min (114 empty bands) on 16 vCPUs (AMD EPYC).", "Together these used 9.1 vCPU-hours."]}}